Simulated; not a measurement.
{"formula": "LaCo5P2", "space_group": "Immm", "property": "relaxed structure and formation energy", "method": {"name": "r²SCAN", "program": "dft", "known_error": "On magnetic metals in our tests, it missed measured formation enthalpies by 0.08 eV per atom and volumes by 2% on average. Its competing phases and elements may have used any of our builds. Put on one zero, their energies agreed within 0.13 meV per atom in nine of ten, but about one magnetic run in fifty ended in another state."}, "notes": ["A learned potential took the relaxation's first steps, and DFT finished it. No distortion of lower symmetry was looked for, except any that an order of spins or orbitals brings, so the crystal may be unstable against one.", "The hull is built from a list of measured and predicted phases of these elements, in the same method. Most of those were relaxed by a learned potential and then loosely by DFT, which in a few left the potential's cell as it was.", "In our tests the cohesive energies of 22 transition metals missed by 0.4 eV per atom on average, and a compound carries its elements' errors in proportion.", "The states at the Fermi level are averaged over about 0.1 eV.", "A label such as Co1 counts that element's sites, in the structure's order.", "The formation energy is relative to double hcp La, ferromagnetic fcc Co (lower in r²SCAN than its usual form) and black P (measured enthalpies usually start from red P or else from white P, which lies higher).", "Our list of phases has no other structure of this formula, so none was compared.", "r²SCAN puts the magnetic metals Cr, Fe and Co too low in energy beside many of their compounds, so one that has been made can seem unstable, most of all where that element is among its competing phases. In our tests, the formation energies of CoSb, Co₂P, Zr₂Co, HfCo₂, FeGe, FeSi and Cr₃Si lay about 0.1 to 0.2 eV per atom above measured ones, but those of Pt's alloys with Cr or Fe (CrPt₃, FePt, FePt₃ and Fe₃Pt) lay about as far below.", "r²SCAN can give a metal moments that are too large, or that the real one lacks, and can choose the wrong order."], "structure": {"cell": {"a": 3.709, "b": 6.344, "c": 8.92}, "sites": [["La", "2a", 0, 0, 0], ["Co", "2d", 0.5, 0, 0.5], ["Co", "8l", 0, 0.1863, 0.3484], ["P", "4j", 0.5, 0, 0.2618]], "relaxed_in": "r²SCAN", "before_relaxation": {"source": "a calculated one from the Alexandria database", "space_group": "Immm", "cell": {"a": 3.626, "b": 6.417, "c": 9.061}, "sites": [["La", "2a", 0, 0, 0], ["Co", "2d", 0.5, 0, 0.5], ["Co", "8l", 0, 0.1898, 0.3469], ["P", "4j", 0.5, 0, 0.2631]]}}, "values": {"formation_energy_eV_per_atom": -0.446, "energy_above_hull_meV_per_atom": 186, "cohesive_energy_eV_per_atom": 4.74, "band_gap_eV": 0.0, "states_at_fermi_level_per_eV_per_atom": 0.67, "unenhanced_sommerfeld_coefficient_mJ_per_K2_per_mol_of_atoms": 1.59, "density_g_per_cm3": 7.84, "volume_Å3_per_atom": 13.12, "magnetic_order": "ferrimagnetic", "kind_of_order_is_decided_in_this_method": true, "net_moment_μB_per_formula_unit": 2.39, "dimensions_of_bonding": 3, "is_polar": false, "nearest_neighbours_Å": {"Co–P": 2.12, "La–P": 2.98}, "neighbours": {"La": "4 P at 2.98 Å, 14 Co (8 at 3.04, 2 at 3.17 and 4 at 3.32 Å) and 2 La at 3.71 Å [4 more P at 3.82 Å]", "Co1": "2 P at 2.12 Å (180° apart), 8 Co at 2.58 Å and 2 La at 3.17 Å", "Co2": "3 P (1 at 2.22 and 2 at 2.33 Å), 6 Co at 2.36 to 2.70 Å and 3 La (2 at 3.04 and 1 at 3.32 Å)", "P": "7 Co (1 at 2.12, 2 at 2.22 and 4 at 2.33 Å) and 2 La at 2.98 Å"}, "lowest_mixture_of_other_formulas": [{"formula": "LaCo5P3", "space_group": "Cmcm", "share_of_atoms": 0.562, "formation_energy_eV_per_atom": -0.718, "structure_is_from": "the Materials Project"}, {"formula": "Co", "share_of_atoms": 0.312}, {"formula": "LaP", "space_group": "Fm-3m", "share_of_atoms": 0.125, "formation_energy_eV_per_atom": -1.823, "structure_is_from": "the Materials Project"}], "energy_above_that_mixture_meV_per_atom": 186}, "notes_on_the_results": {"notes": ["Through its 4 P, La shares edges with 2 La and 4 Co, and corners with 20 Co. Through its 2 P, Co1 shares corners with 4 La and 12 Co (Co–P–Co 71 to 116°). Through its 3 P, Co2 shares edges with 1 La and 3 Co, and corners with 4 La and 12 Co (Co–P–Co 71 to 141°)."]}, "run_times": {"relaxation_and_ground_state": ["The learned potential PET-OMat, first guess at the structure, which DFT may not use (8 atoms): 9 s on 4 vCPUs (AMD EPYC).", "r²SCAN single point, 8 runs (8 atoms): from 11 s (432 k-points, light settings) to 77 s (432 k-points, spin-polarised, light settings) on 4 vCPUs (AMD EPYC), summing to 4.4 min.", "r²SCAN single point, 15 runs (spin-polarised): from 10 s (8 atoms, 432 k-points, light settings) to 53 s (16 atoms, 576 k-points) on 16 vCPUs (AMD EPYC), summing to 5.0 min.", "r²SCAN relaxation, 7 runs: from 12 s (8 atoms, 360 k-points, 6 steps) to 43 s (16 atoms, 180 k-points, spin-polarised, 7 steps) on 16 vCPUs (AMD EPYC), summing to 3.4 min.", "r²SCAN single point with band energies (8 atoms, 1,152 k-points, bands at 354 k-points, spin-polarised): 29 s on 16 vCPUs (AMD EPYC).", "Together these used 2.7 vCPU-hours."]}}